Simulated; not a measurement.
{"formula": "CdSnP2", "space_group": "I-42d", "property": "sound speeds, the Debye temperature, and rough estimates of the thermal conductivity", "method": {"name": "Christoffel's equation for sound, starting from the crystal as relaxed in RPBE", "program": "dft", "run_in": "RPBE", "by_quantity": ["Debye temperature, longitudinal speed of sound, transverse speed of sound: RPBE, from the elastic constants"], "in_general": "The elastic constants, from strained cells in the ground state's own method, give the speeds and the Debye temperature. Cahill's model gives the conductivity of a glass, and Slack's formula a rough one for the crystal, with no scattering calculated and the anharmonicity guessed from Poisson's ratio. In our test on 51 measured crystals, with r²SCAN's elastic constants, Slack's was typically off by a factor of 2.6, either way. The ground state's own program gives the stresses. Our own scripts fit the elastic constants to them, and apply the published formulas."}, "structure": {"cell": {"a": 6.045, "c": 11.828}, "sites": [["Cd", "4a", 0, 0, 0], ["Sn", "4b", 0, 0, 0.5], ["P", "8d", 0.2581, 0.25, 0.125]], "relaxed_in": "RPBE", "starting_structure": "a calculated one from the Materials Project"}, "values": {"longitudinal_sound_speed_of_a_polycrystal_in_km/s": 4.45, "shear_sound_speed_of_a_polycrystal_in_km/s": 2.5, "Debye_mean_of_the_sound_speeds_in_km/s": 2.75, "highest_sound_speed_in_any_direction_in_km/s": 4.75, "lowest_sound_speed_in_any_direction_in_km/s": 2.0, "acoustic_impedance_of_a_polycrystal_in_MRayl": 20.0, "Debye_temperature_from_the_elastic_constants_in_K": 273, "least_lattice_thermal_conductivity_at_300_K_by_Cahill's_model_in_W/(m_K)": 0.55, "lattice_thermal_conductivity_at_300_K_by_Slack's_formula_in_W/(m_K)": 4.6}, "notes_on_the_results": {"notes": ["Sound, from the elastic constants by the DFT code's RPBE: in a polycrystal 4.45 km/s lengthwise and 2.50 in shear, from a bulk modulus of 51.6 GPa, a shear modulus of 28.1 GPa and a density of 4.50 g/cm³. Its acoustic impedance is 20.0 MRayl.", "The three waves' speeds in km/s are 4.12, 2.90 and 2.85 along a; 4.08, 2.90 and 2.90 along c. Over all directions they range from 2.00 to 4.75.", "Debye temperature: 273 K, from a mean speed of 2.75 km/s, which is over the single crystal's directions and weights the slowest waves most.", "Cahill's model gives 0.55 W/(m K) at 300 K for the conductivity that its lattice would have as a glass, which is roughly the least that it could have.", "Slack's formula gives 4.6 W/(m K) at 300 K, for 8 atoms in the primitive cell and a Grüneisen parameter of 1.60, which is only guessed from Poisson's ratio, 0.27. No scattering of phonons was calculated."]}, "run_times": {"this_calculation": ["RPBE relaxation in a fixed cell for the elastic constants, 4 runs (8 atoms, 11×11×11 k-mesh): from 29 s to 61 s (both of those: 5 steps) on 16 vCPUs, summing to 3.0 min."]}}